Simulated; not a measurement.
{"material": "SrSnO₃/SrZrO₃ on BaSnO₃(001)", "family": "junctions of perovskite oxides", "design": {"substrate": "BaSnO3", "face": "001", "first": "SrSnO3", "second": "SrZrO3"}, "junction": "SrSnO₃/SrZrO₃ on BaSnO₃(001)", "structure": "perovskite", "substrate": "BaSnO₃", "face": "(001)", "method": {"program": "dft", "version": "0.2.0 for most permittivities and relaxations of superlattices", "settings": "PAW at 520 eV. Each layer is relaxed in r²SCAN as a strained bulk crystal. Its band edges are those of a dielectric-dependent hybrid, which is PBE0 with its share of exact exchange set once to the inverse of the layer's electronic permittivity in r²SCAN. r²SCAN adds the shifts from a finer k-mesh and from spin–orbit coupling. The potentials at the atoms of an r²SCAN superlattice line up the two layers, whose middles are held while the interfaces relax, and the barriers are the mean of its two interfaces'."}, "check_against_measurements": {"summary": "The barrier for holes was compared with five measured junctions (Schafranek et al., 2011; Treske et al., 2015; Baniecki et al., 2017; Kim et al., 2019; Hoffmann et al., 2026), which are too few for a verdict. Two of the five are photoemission values that their authors think 0.3 and 0.4 eV too small, and two more junctions were left out since laboratories disagree. Its mean error was 0.58 eV in a value, more than the measured values' mean size of 0.34 eV, and 0.43 eV in a change between two junctions, which beats predicting no change (0.73 eV) only through one of the five. Two barriers calculated as 1.1 eV were measured as 0.16 and 0.30 eV, and one calculated as −0.54 eV as 0.15 eV. HSE06, which hadn't been chosen beforehand, did better on the same five, with 0.37 eV in a value and 0.16 eV in a change. The barrier for electrons did worse than predicting no change, with a mean error of 1.2 eV on six junctions, whose values were derived from valence offsets and gaps, or from tunnelling fits that their authors call underestimates (Kim et al., 2017 and 2019; Cho et al., 2021). Alloys and the gaps are unchecked.", "properties": {"barrier for holes": {"bar": "missed, with too few cases, an error in a change of 0.43 eV, against a bar of 0.35 and 0.73 for predicting no change, and an error in a value of 0.58 eV, against a bar of 0.17", "least_change_taken_as_resolved": "0.75 eV"}}, "failed": {"barrier for electrons": "an error in a change of 0.83 eV, against a bar of 0.13 and 0.27 for predicting no change"}}, "warnings": "An alloy is one small ordered cell, the interfaces are undoped, and the atoms don't vibrate. Whether a layer could be grown, or would relax its strain, separate or take another structure, is untested. Each bulk layer keeps a centre of inversion, so a ferroelectric is calculated unpolarised. The superlattice's free planes can polarise. In five junctions with a titanate, barring their moves in the plane changed the r²SCAN line-up by up to 0.05 eV. Relaxed in the DFT code's r²SCAN, eleven alloys' lattice constants lay from 0.1% below to 0.8% above the interpolated ones, so an alloy's strains can be out by that much. Two B cations in equal amounts are in rock-salt order, whose gap may be far from a random alloy's. The layers share an AO plane at one interface and a BO₂ plane at the other, and the barriers are the mean of the two. Those planes leave no charge even where the cations' valences differ, so any electron gas is left out.", "definitions": "The barrier for electrons is the second layer's conduction edge less the first's, and that for holes is the first's valence edge less the second's. Of the four methods, the last is the result, and the only one that the check against measurements speaks of. The substrate only sets the lattice in the plane. Strain is positive under tension, against a lattice that in an alloy is interpolated linearly between calculated ones.", "barriers_from_the_first_layer_into_the_second_eV": {"r²SCAN": {"electrons": 1.831, "holes": 0.089}, "HSE06": {"electrons": 2.043, "holes": 0.01}, "dielectric-dependent hybrid": {"electrons": 2.05, "holes": -0.049}, "that hybrid with spin–orbit coupling": {"electrons": 2.038, "holes": -0.05}}, "calculated_alignment": "between straddling and staggered, as one barrier is under 0.1 eV", "layers": [{"material": "SrSnO₃", "is_an_ordered_model_of_an_alloy": false, "strains_along_the_cell_vectors_in_the_plane_percent": [2.08, 2.08], "principal_strains_in_the_plane_percent": [2.08, 2.08], "strain_along_the_growth_percent": -1.52, "mean_bonds_A": {"Sn–O": 2.078}, "mean_B_O_B_angles_degrees": {"in the plane": 159.9, "across the plane": 155.3}, "electronic_permittivity_r2scan": 4.06, "share_of_exact_exchange": 0.246, "orbitals_of_the_edges_r2scan": {"valence": {"O 2p": 0.992, "Sr 4p": 0.005}, "conduction": {"O 2s": 0.223, "O 2p": 0.232, "Sn 5s": 0.447, "Sr 4s": 0.007, "Sr 5s": 0.091}}, "gap_eV": {"r²SCAN": 2.355, "HSE06": 3.242, "dielectric-dependent hybrid": 3.923, "that hybrid with spin–orbit coupling": 3.928}, "structure_before_relaxing_A": {"symbols": ["O", "O", "O", "O", "O", "O", "O", "O", "O", "O", "O", "O", "Sn", "Sn", "Sn", "Sn", "Sr", "Sr", "Sr", "Sr"], "cell": [[5.842, 0.0, 0.0], [0.0, 5.842, 0.0], [0.0, 0.0, 7.99467]], "positions": [[1.31445, 1.60655, -0.199855], [4.23545, 1.31445, 0.199855], [1.60655, 4.52755, -0.199855], [4.52755, 4.23545, 0.199855], [0.292116, 0.0, 1.998667], [2.628884, 2.921, 1.998667], [1.31445, 1.60655, 4.19719], [4.23545, 1.31445, 3.797479], [1.60655, 4.52755, 4.19719], [4.52755, 4.23545, 3.797479], [-0.292116, 0.0, 5.996002], [3.213116, 2.921, 5.996002], [0.0, 0.0, 0.0], [2.921, 2.921, 0.0], [0.0, 0.0, 3.997335], [2.921, 2.921, 3.997335], [2.921, 0.0, 1.998667], [0.0, 2.921, 1.998667], [2.921, 0.0, 5.996002], [0.0, 2.921, 5.996002]]}, "structure_after_relaxing_A": {"symbols": ["O", "O", "O", "O", "O", "O", "O", "O", "O", "O", "O", "O", "Sn", "Sn", "Sn", "Sn", "Sr", "Sr", "Sr", "Sr"], "cell": [[5.842, 0.0, 0.0], [0.0, 5.842, 0.0], [0.0, 0.0, 7.97135]], "positions": [[1.309164, 1.609281, 7.673696], [4.230164, 1.311719, 0.297654], [1.611836, 4.530281, 7.673696], [4.532836, 4.232719, 0.297654], [0.426843, 0.092197, 1.992838], [2.494157, 3.013197, 1.992838], [1.309164, 1.609281, 4.28333], [4.230164, 1.311719, 3.688021], [1.611836, 4.530281, 4.28333], [4.532836, 4.232719, 3.688021], [5.415157, -0.092197, 5.978513], [3.347843, 2.828803, 5.978513], [-0.0, 0.0, 0.0], [2.921, 2.921, 0.0], [0.0, 0.0, 3.985675], [2.921, 2.921, 3.985675], [2.952897, -0.149087, 1.992838], [-0.031897, 2.771913, 1.992838], [2.889103, 0.149087, 5.978513], [0.031897, 3.070087, 5.978513]]}}, {"material": "SrZrO₃", "is_an_ordered_model_of_an_alloy": false, "strains_along_the_cell_vectors_in_the_plane_percent": [0.52, 0.52], "principal_strains_in_the_plane_percent": [0.52, 0.52], "strain_along_the_growth_percent": -0.44, "mean_bonds_A": {"Zr–O": 2.104}, "mean_B_O_B_angles_degrees": {"in the plane": 156.8, "across the plane": 154.9}, "electronic_permittivity_r2scan": 4.25, "share_of_exact_exchange": 0.236, "orbitals_of_the_edges_r2scan": {"valence": {"O 2p": 0.988}, "conduction": {"O 2p": 0.022, "Zr 4d": 0.977}}, "gap_eV": {"r²SCAN": 4.275, "HSE06": 5.294, "dielectric-dependent hybrid": 5.924, "that hybrid with spin–orbit coupling": 5.916}, "structure_before_relaxing_A": {"symbols": ["O", "O", "O", "O", "O", "O", "O", "O", "O", "O", "O", "O", "Zr", "Zr", "Zr", "Zr", "Sr", "Sr", "Sr", "Sr"], "cell": [[5.842, 0.0, 0.0], [0.0, 5.842, 0.0], [0.0, 0.0, 8.194647]], "positions": [[1.31445, 1.60655, -0.204851], [4.23545, 1.31445, 0.204851], [1.60655, 4.52755, -0.204851], [4.52755, 4.23545, 0.204851], [0.292121, 0.0, 2.048662], [2.628879, 2.921, 2.048662], [1.31445, 1.60655, 4.302175], [4.23545, 1.31445, 3.892472], [1.60655, 4.52755, 4.302175], [4.52755, 4.23545, 3.892472], [-0.292121, 0.0, 6.145985], [3.213121, 2.921, 6.145985], [0.0, 0.0, 0.0], [2.921, 2.921, 0.0], [0.0, 0.0, 4.097323], [2.921, 2.921, 4.097323], [2.921, 0.0, 2.048662], [0.0, 2.921, 2.048662], [2.921, 0.0, 6.145985], [0.0, 2.921, 6.145985]]}, "structure_after_relaxing_A": {"symbols": ["O", "O", "O", "O", "O", "O", "O", "O", "O", "O", "O", "O", "Zr", "Zr", "Zr", "Zr", "Sr", "Sr", "Sr", "Sr"], "cell": [[5.842, 0.0, 0.0], [0.0, 5.842, 0.0], [0.0, 0.0, 8.183975]], "positions": [[1.270082, 1.652292, 7.858489], [4.191082, 1.268708, 0.325486], [1.650918, 4.573292, 7.858489], [4.571918, 4.189708, 0.325486], [0.44311, 0.106018, 2.045994], [2.47789, 3.027018, 2.045994], [1.270082, 1.652292, 4.417473], [4.191082, 1.268708, 3.766502], [1.650918, 4.573292, 4.417473], [4.571918, 4.189708, 3.766502], [5.39889, -0.106018, 6.137981], [3.36411, 2.814982, 6.137981], [0.0, 0.0, -0.0], [2.921, 2.921, -0.0], [0.0, 0.0, 4.091987], [2.921, 2.921, 4.091987], [2.957886, -0.166773, 2.045994], [-0.036886, 2.754227, 2.045994], [2.884114, 0.166773, 6.137981], [0.036886, 3.087773, 6.137981]]}}], "superlattice": {"thicknesses_A": {"SrSnO₃": 21.9, "SrZrO₃": 26.6}, "atoms_held": [1, 3, 6, 8, 11, 14, 17, 20, 23, 26, 29, 31, 34, 36, 39, 42, 45, 48, 51, 53, 56, 59, 63, 66, 70, 73, 76, 79, 82, 85, 89, 92, 95, 98, 102, 105, 108, 111, 115, 118], "structure_before_relaxing_A": {"symbols": ["O", "O", "O", "O", "O", "O", "O", "O", "O", "O", "O", "O", "O", "O", "O", "O", "O", "O", "O", "O", "O", "O", "O", "O", "O", "O", "O", "O", "O", "O", "O", "O", "O", "Sn", "Sn", "Sn", "Sn", "Sn", "Sn", "Sn", "Sn", "Sn", "Sn", "Sn", "Sr", "Sr", "Sr", "Sr", "Sr", "Sr", "Sr", "Sr", "Sr", "Sr", "Sr", "O", "O", "O", "O", "O", "O", "O", "O", "O", "O", "O", "O", "O", "O", "O", "O", "O", "O", "O", "O", "O", "O", "O", "O", "O", "O", "O", "O", "O", "O", "O", "O", "O", "O", "O", "O", "O", "O", "O", "Zr", "Zr", "Zr", "Zr", "Zr", "Zr", "Zr", "Zr", "Zr", "Zr", "Zr", "Zr", "Zr", "Sr", "Sr", "Sr", "Sr", "Sr", "Sr", "Sr", "Sr", "Sr", "Sr", "Sr", "Sr", "Sr"], "cell": [[5.842, 0.0, 0.0], [0.0, 5.842, 0.0], [0.0, 0.0, 48.519131]], "positions": [[1.309164, 1.609281, 48.221477], [1.309164, 1.609281, 7.673696], [1.309164, 1.609281, 15.645046], [4.230164, 1.311719, 8.269004], [4.230164, 1.311719, 16.240354], [1.611836, 4.530281, 48.221477], [1.611836, 4.530281, 7.673696], [1.611836, 4.530281, 15.645046], [4.532836, 4.232719, 8.269004], [4.532836, 4.232719, 16.240354], [0.426843, 0.092197, 1.992838], [0.426843, 0.092197, 9.964188], [0.426843, 0.092197, 17.935538], [2.494157, 3.013197, 1.992838], [2.494157, 3.013197, 9.964188], [2.494157, 3.013197, 17.935538], [1.309164, 1.609281, 4.28333], [1.309164, 1.609281, 12.25468], [1.309164, 1.609281, 20.22603], [4.230164, 1.311719, 3.688021], [4.230164, 1.311719, 11.659371], [4.230164, 1.311719, 19.630721], [1.611836, 4.530281, 4.28333], [1.611836, 4.530281, 12.25468], [1.611836, 4.530281, 20.22603], [4.532836, 4.232719, 3.688021], [4.532836, 4.232719, 11.659371], [4.532836, 4.232719, 19.630721], [5.415157, 5.749803, 5.978513], [5.415157, 5.749803, 13.949863], [3.347843, 2.828803, 5.978513], [3.347843, 2.828803, 13.949863], [3.347843, 2.828803, 21.921213], [-0.0, -0.0, -0.0], [-0.0, -0.0, 7.97135], [-0.0, -0.0, 15.9427], [2.921, 2.921, 7.97135], [2.921, 2.921, 15.9427], [-0.0, -0.0, 3.985675], [-0.0, -0.0, 11.957025], [-0.0, -0.0, 19.928375], [2.921, 2.921, 3.985675], [2.921, 2.921, 11.957025], [2.921, 2.921, 19.928375], [2.952897, 5.692913, 1.992838], [2.952897, 5.692913, 9.964188], [2.952897, 5.692913, 17.935538], [5.810103, 2.771913, 1.992838], [5.810103, 2.771913, 9.964188], [5.810103, 2.771913, 17.935538], [2.889103, 0.149087, 5.978513], [2.889103, 0.149087, 13.949863], [0.031897, 3.070087, 5.978513], [0.031897, 3.070087, 13.949863], [0.031897, 3.070087, 21.921213], [1.270082, 1.652292, 23.64172], [1.270082, 1.652292, 31.825695], [1.270082, 1.652292, 40.00967], [4.191082, 1.268708, 24.292692], [4.191082, 1.268708, 32.476667], [4.191082, 1.268708, 40.660642], [4.191082, 1.268708, 0.325486], [1.650918, 4.573292, 23.64172], [1.650918, 4.573292, 31.825695], [1.650918, 4.573292, 40.00967], [4.571918, 4.189708, 24.292692], [4.571918, 4.189708, 32.476667], [4.571918, 4.189708, 40.660642], [4.571918, 4.189708, 0.325486], [0.44311, 0.106018, 26.0132], [0.44311, 0.106018, 34.197175], [0.44311, 0.106018, 42.38115], [2.47789, 3.027018, 26.0132], [2.47789, 3.027018, 34.197175], [2.47789, 3.027018, 42.38115], [1.270082, 1.652292, 28.384679], [1.270082, 1.652292, 36.568654], [1.270082, 1.652292, 44.752629], [4.191082, 1.268708, 27.733708], [4.191082, 1.268708, 35.917683], [4.191082, 1.268708, 44.101658], [1.650918, 4.573292, 28.384679], [1.650918, 4.573292, 36.568654], [1.650918, 4.573292, 44.752629], [4.571918, 4.189708, 27.733708], [4.571918, 4.189708, 35.917683], [4.571918, 4.189708, 44.101658], [5.39889, 5.735982, 21.921212], [5.39889, 5.735982, 30.105187], [5.39889, 5.735982, 38.289162], [5.39889, 5.735982, 46.473137], [3.36411, 2.814982, 30.105187], [3.36411, 2.814982, 38.289162], [3.36411, 2.814982, 46.473137], [-0.0, -0.0, 23.967206], [-0.0, -0.0, 32.151181], [-0.0, -0.0, 40.335156], [2.921, 2.921, 23.967206], [2.921, 2.921, 32.151181], [2.921, 2.921, 40.335156], [2.921, 2.921, 0.0], [-0.0, -0.0, 28.059193], [-0.0, -0.0, 36.243168], [-0.0, -0.0, 44.427143], [2.921, 2.921, 28.059193], [2.921, 2.921, 36.243168], [2.921, 2.921, 44.427143], [2.957886, 5.675227, 26.0132], [2.957886, 5.675227, 34.197175], [2.957886, 5.675227, 42.38115], [5.805114, 2.754227, 26.0132], [5.805114, 2.754227, 34.197175], [5.805114, 2.754227, 42.38115], [2.884114, 0.166773, 21.921212], [2.884114, 0.166773, 30.105187], [2.884114, 0.166773, 38.289162], [2.884114, 0.166773, 46.473137], [0.036886, 3.087773, 30.105187], [0.036886, 3.087773, 38.289162], [0.036886, 3.087773, 46.473137]]}, "structure_after_relaxing_A": {"symbols": ["O", "O", "O", "O", "O", "O", "O", "O", "O", "O", "O", "O", "O", "O", "O", "O", "O", "O", "O", "O", "O", "O", "O", "O", "O", "O", "O", "O", "O", "O", "O", "O", "O", "Sn", "Sn", "Sn", "Sn", "Sn", "Sn", "Sn", "Sn", "Sn", "Sn", "Sn", "Sr", "Sr", "Sr", "Sr", "Sr", "Sr", "Sr", "Sr", "Sr", "Sr", "Sr", "O", "O", "O", "O", "O", "O", "O", "O", "O", "O", "O", "O", "O", "O", "O", "O", "O", "O", "O", "O", "O", "O", "O", "O", "O", "O", "O", "O", "O", "O", "O", "O", "O", "O", "O", "O", "O", "O", "O", "Zr", "Zr", "Zr", "Zr", "Zr", "Zr", "Zr", "Zr", "Zr", "Zr", "Zr", "Zr", "Zr", "Sr", "Sr", "Sr", "Sr", "Sr", "Sr", "Sr", "Sr", "Sr", "Sr", "Sr", "Sr", "Sr"], "cell": [[5.842, 0.0, 0.0], [0.0, 5.842, 0.0], [0.0, 0.0, 48.519131]], "positions": [[1.300293, 1.592542, 48.195677], [1.309164, 1.609281, 7.673696], [1.308635, 1.608735, 15.644549], [4.230164, 1.311719, 8.269004], [4.229134, 1.309383, 16.23918], [1.595557, 4.529696, 48.194684], [1.611836, 4.530281, 7.673696], [1.612155, 4.529747, 15.644341], [4.532836, 4.232719, 8.269004], [4.533563, 4.230413, 16.239323], [0.435481, 0.087685, 1.985553], [0.426843, 0.092197, 9.964188], [0.42919, 0.091745, 17.93559], [2.522313, 2.995384, 2.009294], [2.494157, 3.013197, 9.964188], [2.491158, 3.012454, 17.935565], [1.3096, 1.609505, 4.287885], [1.309164, 1.609281, 12.25468], [1.310834, 1.603502, 20.234273], [4.238166, 1.316683, 3.687774], [4.230164, 1.311719, 11.659371], [4.226548, 1.303768, 19.623732], [1.613454, 4.535687, 4.288035], [1.611836, 4.530281, 12.25468], [1.608914, 4.524434, 20.234102], [4.53369, 4.236764, 3.682425], [4.532836, 4.232719, 11.659371], [4.535313, 4.224988, 19.623345], [5.414292, 5.747558, 5.97791], [5.415157, 5.749803, 13.949863], [3.350925, 2.82974, 5.980672], [3.347843, 2.828803, 13.949863], [3.330479, 2.833815, 21.919934], [-0.007412, -0.004116, -0.028609], [0.0, 0.0, 7.97135], [0.000296, -0.001337, 15.94281], [2.921, 2.921, 7.97135], [2.920455, 2.919719, 15.942801], [0.005736, 0.001076, 3.982209], [0.0, 0.0, 11.957025], [-0.006236, -0.003954, 19.927462], [2.919735, 2.924135, 3.994225], [2.921, 2.921, 11.957025], [2.926585, 2.916903, 19.927438], [2.961356, 5.704229, 2.00956], [2.952897, 5.692913, 9.964188], [2.952549, 5.689711, 17.931584], [5.817394, 2.772206, 2.003246], [5.810103, 2.771913, 9.964188], [5.810062, 2.768431, 17.931713], [2.890737, 0.148812, 5.982357], [2.889103, 0.149087, 13.949863], [0.032867, 3.070744, 5.979987], [0.031897, 3.070087, 13.949863], [0.033773, 3.074143, 21.903715], [1.259086, 1.665676, 23.666491], [1.270082, 1.652292, 31.825695], [1.269698, 1.650599, 40.010104], [4.186414, 1.268457, 24.279404], [4.191082, 1.268708, 32.476667], [4.190513, 1.267626, 40.659475], [4.235746, 1.289404, 0.270255], [1.660123, 4.586532, 23.666326], [1.650918, 4.573292, 31.825695], [1.650344, 4.572998, 40.009288], [4.574817, 4.189795, 24.27955], [4.571918, 4.189708, 32.476667], [4.571846, 4.188452, 40.659506], [4.546337, 4.226653, 0.264883], [0.435601, 0.105159, 26.011976], [0.44311, 0.106018, 34.197175], [0.437819, 0.103369, 42.385606], [2.484278, 3.026097, 26.012103], [2.47789, 3.027018, 34.197175], [2.47766, 3.025522, 42.376822], [1.270148, 1.651598, 28.382623], [1.270082, 1.652292, 36.568654], [1.261717, 1.656085, 44.743717], [4.190025, 1.268073, 27.73457], [4.191082, 1.268708, 35.917683], [4.184686, 1.261992, 44.106812], [1.650044, 4.572602, 28.38296], [1.650918, 4.573292, 36.568654], [1.653367, 4.575318, 44.743405], [4.572195, 4.189038, 27.734575], [4.571918, 4.189708, 35.917683], [4.572053, 4.186114, 44.111707], [5.430405, 5.754125, 21.919775], [5.39883, 5.735945, 30.104928], [5.39889, 5.735982, 38.289162], [5.415253, 5.746879, 46.480787], [3.363691, 2.814748, 30.104896], [3.36411, 2.814982, 38.289162], [3.343501, 2.819669, 46.462674], [0.006502, 0.000504, 23.97099], [0.0, 0.0, 32.151181], [-0.000746, -0.001076, 40.335851], [2.913697, 2.92125, 23.971132], [2.921, 2.921, 32.151181], [2.920874, 2.919969, 40.333353], [2.925662, 2.918524, -0.027663], [-0.001878, 0.000189, 28.059692], [0.0, 0.0, 36.243168], [0.000331, -0.002705, 44.430926], [2.922101, 2.921258, 28.059687], [2.921, 2.921, 36.243168], [2.913491, 2.916708, 44.420324], [2.956227, 5.677315, 26.005899], [2.957886, 5.675227, 34.197175], [2.955639, 5.673692, 42.382638], [5.805754, 2.756057, 26.006027], [5.805114, 2.754227, 34.197175], [5.803295, 2.75284, 42.384589], [2.887586, 0.151766, 21.903595], [2.883459, 0.166271, 30.103606], [2.884114, 0.166773, 38.289162], [2.880621, 0.149913, 46.484757], [0.037057, 3.087203, 30.103737], [0.036886, 3.087773, 38.289162], [0.025583, 3.074994, 46.488528]]}}, "run_times": ["r²SCAN relaxation of a strained layer in the DFT code, 4 runs (20 atoms): 22 to 41 s each on 16 vCPUs (AMD EPYC).", "r²SCAN bands and permittivity of a strained layer in the DFT code, 2 runs (20 atoms): 79 to 84 s each on 16 vCPUs (AMD EPYC, Intel Xeon).", "r²SCAN, HSE06, dielectric-dependent hybrid and spin–orbit levels of a strained layer in the DFT code, 2 runs (20 atoms): 102 to 160 s each on 16 vCPUs (AMD EPYC).", "r²SCAN relaxation of the superlattice (120 atoms): 321 s on 16 vCPUs (Intel Xeon)."]}